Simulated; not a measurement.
{"formula": "K2NaLiS2", "space_group": "Ibam", "property": "relaxed structure and formation energy", "method": {"name": "r²SCAN", "program": "dft", "known_error": "On compounds other than oxides and halides in our tests, it missed measured formation enthalpies by 0.06 eV per atom and volumes by 1.6% on average. Its competing phases and elements may have used any of our builds. Put on one zero, their energies agreed within 0.13 meV per atom in nine of ten, but about one magnetic run in fifty ended in another state."}, "notes": ["A learned potential took the relaxation's first steps, and DFT finished it. No distortion of lower symmetry was looked for, except any that an order of spins or orbitals brings, so the crystal may be unstable against one.", "The hull is built from a list of measured and predicted phases of these elements, in the same method. Most of those were relaxed by a learned potential and then loosely by DFT, which in a few left the potential's cell as it was.", "The formation energy is relative to bcc K, bcc Na, bcc Li and orthorhombic S₈.", "Our list of phases has no other structure of this formula, so none was compared.", "The gap in r²SCAN is typically 20 to 30% too narrow, by our tests."], "values": {"formation_energy_eV_per_atom": -1.345, "energy_above_hull_meV_per_atom": 16, "cohesive_energy_eV_per_atom": 3.06, "band_gap_eV": 3.4, "gap_is_direct": false, "least_direct_gap_eV": 3.43, "density_g_per_cm3": 2.01, "volume_Å3_per_atom": 23.69, "magnetic_order": "none", "dimensions_of_bonding": 3, "is_polar": false, "nearest_neighbours_Å": {"Li–S": 2.58, "Na–S": 2.74, "K–S": 3.19}, "neighbours": {"K": "5 S at 3.19 to 3.51 Å, 2 Li at 3.31 Å and 2 Na at 3.34 Å [1 more S at 3.89 Å]", "Na": "4 S at 2.74 Å [NaS₄ tetrahedron, angles 102 to 117°]", "Li": "4 S at 2.58 Å [LiS₄ tetrahedron, angles 105 to 113°]", "S": "2 Li at 2.58 Å, 2 Na at 2.74 Å and 5 K at 3.19 to 3.51 Å"}, "shortest_distances_of_other_pairs_Å": {"Na–Na": 3.14, "Li–Li": 3.14, "Na–Li": 3.18, "K–K": 3.83}, "lowest_mixture_of_other_formulas": [{"formula": "KLiS", "space_group": "P4/nmm", "share_of_atoms": 0.5, "formation_energy_eV_per_atom": -1.428, "structure_is_from": "the Materials Project"}, {"formula": "KNaS", "space_group": "Pnma", "share_of_atoms": 0.5, "formation_energy_eV_per_atom": -1.295, "structure_is_from": "the Materials Project"}], "energy_above_that_mixture_meV_per_atom": 16}, "structure": {"cell": {"a": 6.369, "b": 14.194, "c": 6.288}, "sites": [["K", "8j", 0.2451, 0.3268, 0], ["Na", "4a", 0, 0, 0.25], ["Li", "4b", 0.5, 0, 0.25], ["S", "8j", 0.2284, 0.6008, 0]], "relaxed_in": "r²SCAN", "before_relaxation": {"source": "a calculated one from the Alexandria database", "space_group": "Ibam", "cell": {"a": 6.418, "b": 14.371, "c": 6.321}, "sites": [["K", "8j", 0.2426, 0.3264, 0], ["Na", "4a", 0, 0, 0.25], ["Li", "4b", 0.5, 0, 0.25], ["S", "8j", 0.2273, 0.601, 0]]}}, "notes_on_the_results": {"notes": ["Through its 4 S, Na shares edges with 2 Na and 2 Li, and corners with 4 Li. Through its 4 S, Li shares edges with 2 Na and 2 Li, and corners with 4 Na. That count leaves out K.", "No moments survive from a start with parallel spins.", "The band gap is indirect, from the zone-boundary point k = (0, 1, 0) to Γ. The least direct gap lies at Γ. Here k is in the reciprocal axes of the conventional cell."]}, "run_times": {"relaxation_and_ground_state": ["The learned potential PET-MAD, first guess at the structure, which DFT may not use (12 atoms): 13 s on 4 vCPUs (AMD EPYC).", "r²SCAN single point, 2 runs (12 atoms): 14 s (32 k-points, spin-polarised) and 19 s (147 k-points) on 4 vCPUs (Intel Xeon).", "r²SCAN relaxation (12 atoms, 32 k-points, 5 steps): 8 s on 4 vCPUs (AMD EPYC).", "r²SCAN single point with band energies, 2 runs (12 atoms, 32 k-points): 8 s (bands at 8 k-points) and 20 s (bands at 61 k-points) on 4 vCPUs (Intel Xeon).", "Together these used 5.5 vCPU-minutes."]}}